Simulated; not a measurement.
{"material": "amorphous Sn₅₁Ga₃₀Hf₁₉ oxide", "family": "amorphous oxide semiconductors", "design": {"base": "Sn", "second": "Hf", "second_percent": 19, "third": "Ga", "third_percent": 30, "fourth": null, "fourth_percent": 0}, "nominal_atomic_percent": {"Ga": 10.53, "Hf": 6.67, "O": 64.91, "Sn": 17.89}, "method": "One cell of this glass, which learned potentials quenched from the melt and DFT then relaxed. One cell's values scatter about the glass's. Springs kept the hot anions from pairing. So fast a quench leaves more disorder than a real glass has, and the composition may really crystallise or unmix. VASP then calculated the cells in r²SCAN+rVV10 at one k-point, without spin. A cell counts as relaxed if no force is over 0.15 eV/Å. A learned potential proposes how the ions follow a strain or a field, and directions in which it slides are pinned. That can leave one cell's modulus a fifth too high. The moduli are Voigt's averages, an upper bound. Neighbours are counted within 1.32 times the cation's usual distance to its three nearest anions, and their means are over the cations. The mean bond length averages each kind of bond's median. The formation energy is from the elements' crystals and molecules, whose runs had their own cutoff and k-meshes, with no correction. The electrons' responses are plain r²SCAN's. ε∞ is from our DFT code, by perturbation theory on a 3×3×3 mesh, with the cells as VASP had relaxed them. The ions' part of κ is VASP's, with Born charges from a finite field at one k-point. The spectrum is VASP's, of independent electrons on a 3×3×3 mesh, with the empty bands raised by HSE06's shift. Tauc's line is fitted where α is 30,000 to 200,000 per cm, and no gap is given where it ends well below the cells' lowest transitions. The index is at 633 nm, from our DFT code's ε∞, with that spectrum's dispersion.", "check_against_measurements": {"summary": "Against measurements on dense films and bulk glasses of oxides and oxynitrides, this method's mean error, and its root-mean-square error in a change, were: density 1% low and 5% (45 cases); Young's modulus 18% low and 21% (29 cases); index 1% high and 3% (34 cases); dielectric constant κ 3% low and 37% (76 cases); Tauc gap 13% low and 23% (31 cases, and 1 with no value). Over amorphous materials of all sorts, they were 1% high and 2% for 50 bond lengths, and 1% high and 13% for 53 coordination numbers. No formation energy or thermal conductivity was compared. Those cases had ε∞ from VASP's finite field at one k-point, so the index and κ with our DFT code's ε∞ haven't been compared with measurements.", "properties": {"density": {"bar": "met", "least_change_taken_as_resolved": "12%"}, "Young's modulus": {"bar": "missed, with an error in a change of 21% (23% among films), against a bar of 11% and 64% for predicting no change", "least_change_taken_as_resolved": "26%"}, "refractive index": {"bar": "missed, with an error in a change of 4.1% among films, against a bar of 3.5% and 19% for predicting no change", "least_change_taken_as_resolved": "7%"}, "dielectric constant κ": {"bar": "missed, with an error in a change of 37% (45% among films), against a bar of 15% and 90% for predicting no change", "least_change_taken_as_resolved": "57%"}, "mean bond length": {"bar": "missed, with an error in a change of 2.7% among films, against a bar of 2% and 22% for predicting no change", "least_change_taken_as_resolved": "4%"}, "mean coordination number": {"bar": "missed, with an error in a change of 13% (15% among films), against a bar of 10% and 69% for predicting no change", "least_change_taken_as_resolved": "17%"}}}, "atoms_in_the_cell": {"Ga": 12, "Hf": 6, "O": 66, "Sn": 18}, "density_g_per_cm3": 6.477, "youngs_modulus_gpa": 125.592, "mean_coordination": 5.361, "mean_bond_length_angstrom": 2.016, "formation_energy_ev_per_atom": -2.146, "static_dielectric_constant": 12.587, "refractive_index": 2.029, "tauc_gap_ev": 2.941, "bulk_modulus_gpa": 98.966, "shear_modulus_gpa": 48.736, "electronic_dielectric_constant": 3.967, "hse06_gap_between_levels_at_gamma_ev": 2.832, "failures": [], "structure_from_the_learned_potential": {"cubic_cell_side_angstrom": 10.957, "positions_angstrom": {"Ga": [[7.934, 4.613, 5.875], [4.782, 10.499, 6.517], [0.949, 4.795, 2.707], [4.585, 2.845, 6.17], [4.533, 9.757, 2.483], [10.698, 1.846, 2.158], [10.679, 2.874, 5.226], [7.97, 3.972, 2.752], [2.039, 5.01, 10.75], [6.824, 6.651, 3.508], [9.772, 10.81, 3.891], [0.013, 8.758, 6.672]], "Hf": [[6.612, 4.469, 9.219], [0.133, 8.323, 2.057], [9.173, 6.216, 8.44], [1.975, 0.952, 7.088], [9.716, 4.01, 0.092], [7.324, 1.678, 5.426]], "O": [[3.306, 2.524, 7.552], [1.73, 5.993, 9.203], [3.623, 6.092, 0.064], [7.467, 0.818, 0.644], [7.665, 8.864, 10.671], [10.008, 4.603, 9.192], [9.614, 3.332, 2.225], [4.128, 2.31, 2.437], [10.831, 6.438, 2.973], [5.3, 5.766, 4.235], [2.443, 8.528, 9.231], [1.202, 7.578, 5.618], [3.09, 10.542, 3.398], [8.477, 5.174, 1.214], [9.816, 6.958, 10.394], [4.592, 4.727, 9.103], [10.542, 2.107, 0.149], [1.401, 7.388, 0.753], [5.847, 2.535, 8.444], [3.869, 9.142, 5.593], [3.229, 0.768, 10.242], [6.695, 7.842, 4.981], [7.98, 7.899, 7.748], [2.374, 1.271, 5.245], [4.166, 6.477, 6.946], [5.337, 1.103, 5.752], [8.779, 0.16, 9.577], [9.589, 0.276, 2.114], [1.993, 8.101, 2.996], [7.391, 6.216, 9.839], [7.367, 2.173, 3.422], [8.034, 5.339, 4.094], [1.335, 2.986, 2.649], [10.734, 7.655, 8.11], [0.13, 1.988, 6.829], [5.822, 10.629, 9.518], [2.862, 5.389, 2.558], [8.869, 3.062, 5.446], [10.861, 9.452, 0.15], [7.927, 3.2, 10.103], [0.434, 4.486, 4.618], [6.385, 9.746, 7.011], [0.566, 4.786, 0.826], [0.742, 0.65, 8.882], [0.184, 9.613, 3.678], [7.483, 5.064, 7.604], [3.567, 10.739, 7.848], [4.502, 8.016, 3.213], [3.905, 9.125, 0.806], [9.621, 10.036, 7.046], [8.008, 1.434, 7.445], [6.327, 3.46, 5.772], [4.97, 8.147, 9.221], [9.054, 8.5, 1.859], [2.357, 3.19, 10.355], [5.867, 10.87, 2.654], [9.554, 5.632, 6.445], [9.643, 8.125, 5.318], [6.127, 3.946, 2.143], [8.207, 10.721, 4.85], [1.369, 0.722, 1.64], [6.546, 7.101, 1.823], [10.767, 1.414, 4.086], [5.471, 2.284, 10.907], [3.594, 3.532, 4.815], [1.263, 10.094, 6.318]], "Sn": [[10.655, 6.355, 4.977], [8.018, 9.036, 6.017], [7.047, 1.376, 9.678], [6.07, 1.714, 1.871], [2.502, 1.507, 3.279], [9.825, 0.824, 7.972], [8.119, 7.06, 0.64], [0.648, 7.84, 9.903], [2.021, 9.281, 4.608], [4.432, 4.24, 3.207], [4.709, 7.361, 5.294], [8.915, 10.259, 0.53], [3.872, 9.864, 9.781], [3.288, 7.272, 1.669], [6.768, 8.926, 8.909], [4.077, 2.644, 9.456], [3.642, 6.619, 8.876], [1.365, 1.355, 10.704]]}}, "structure_relaxed_by_dft": {"cubic_cell_side_angstrom": 10.935, "positions_angstrom": {"Ga": [[7.884, 4.597, 5.909], [4.774, 10.474, 6.498], [0.904, 4.772, 2.707], [4.581, 2.817, 6.153], [4.536, 9.761, 2.467], [10.72, 1.827, 2.191], [10.652, 2.868, 5.246], [8.002, 3.975, 2.76], [2.043, 5.006, 10.728], [6.804, 6.623, 3.513], [9.713, 10.783, 3.894], [0.01, 8.714, 6.651]], "Hf": [[6.568, 4.44, 9.311], [0.124, 8.316, 2.06], [9.141, 6.175, 8.446], [1.962, 0.934, 7.112], [9.717, 3.976, 0.088], [7.31, 1.668, 5.378]], "O": [[3.271, 2.533, 7.512], [1.727, 5.995, 9.18], [3.641, 6.08, 0.07], [7.446, 0.85, 0.574], [7.629, 8.844, 10.684], [10.05, 4.593, 9.185], [9.679, 3.363, 2.265], [4.125, 2.335, 2.284], [10.802, 6.43, 2.97], [5.259, 5.727, 4.233], [2.43, 8.531, 9.222], [1.19, 7.555, 5.582], [3.125, 10.558, 3.408], [8.462, 5.139, 1.203], [9.784, 6.945, 10.379], [4.556, 4.724, 9.065], [10.53, 2.08, 0.16], [1.396, 7.369, 0.755], [5.811, 2.532, 8.361], [3.848, 9.128, 5.58], [3.266, 0.786, 10.238], [6.653, 7.813, 4.991], [7.952, 7.856, 7.744], [2.346, 1.208, 5.26], [4.135, 6.493, 6.921], [5.335, 1.087, 5.71], [8.764, 0.093, 9.534], [9.543, 0.294, 2.114], [1.993, 8.131, 2.98], [7.365, 6.2, 9.848], [7.378, 2.174, 3.383], [8.037, 5.338, 4.112], [1.363, 2.98, 2.678], [10.695, 7.623, 8.098], [0.127, 1.98, 6.854], [5.814, 10.619, 9.504], [2.842, 5.399, 2.559], [8.836, 3.046, 5.461], [10.827, 9.441, 0.166], [7.975, 3.159, 10.037], [0.436, 4.48, 4.643], [6.372, 9.721, 7.019], [0.569, 4.774, 0.822], [0.754, 0.62, 8.894], [0.168, 9.6, 3.678], [7.463, 4.981, 7.672], [3.573, 10.723, 7.847], [4.508, 8.01, 3.197], [3.897, 9.124, 0.795], [9.591, 10.006, 7.011], [7.974, 1.401, 7.441], [6.295, 3.463, 5.715], [4.968, 8.126, 9.205], [9.021, 8.484, 1.885], [2.34, 3.181, 10.324], [5.867, 10.899, 2.595], [9.498, 5.626, 6.449], [9.595, 8.099, 5.284], [6.144, 3.972, 2.13], [8.135, 10.69, 4.846], [1.403, 0.725, 1.67], [6.511, 7.058, 1.818], [10.711, 1.402, 4.114], [5.517, 2.453, 10.818], [3.6, 3.347, 4.676], [1.256, 10.062, 6.338]], "Sn": [[10.607, 6.334, 4.975], [7.987, 8.997, 6.018], [7.055, 1.372, 9.555], [6.082, 1.764, 1.8], [2.593, 1.569, 3.327], [9.81, 0.798, 7.962], [8.103, 7.044, 0.662], [0.638, 7.831, 9.885], [2.006, 9.315, 4.598], [4.418, 4.242, 3.133], [4.662, 7.346, 5.252], [8.882, 10.253, 0.531], [3.871, 9.849, 9.761], [3.279, 7.274, 1.66], [6.766, 8.911, 8.91], [4.056, 2.651, 9.408], [3.63, 6.614, 8.85], [1.387, 1.339, 10.715]]}}, "run_times": ["r²SCAN response to a field in our DFT code, 4 runs (100 to 102 atoms): 32 to 34 s each on one H100."]}